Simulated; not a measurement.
{"formula": "FeAl2O4", "space_group": "Imma", "property": "electric field gradients and quadrupole couplings", "method": {"name": "r²SCAN+U (U = 2.5 eV on Fe)", "program": "dft", "known_error": "In our tests on 74 crystals, none a known magnet or with a U, 83 quadrupole couplings lay typically 10% from the measured ones, but small ones can be far off, and in four salts with nearly degenerate d orbitals Fe's Mössbauer splittings were mostly 1.6 to 3 times too large."}, "notes": ["The gradients are for atoms at rest. Vzz is the tensor's principal value of largest size. A coupling is the size of eQVzz/h, for the isotope's tabulated quadrupole moment Q (Stone, IAEA, INDC(NDS)-0833, 2021). A site's number counts its element's sites in the structure's order.", "The gradients are those of the magnetic state, whose order, uneven filling of the orbitals or slight distortion can give a site a gradient or an asymmetry that the structure's symmetry forbids. Where it makes a site's atoms differ, the largest is given. An NQR line leaves out the hyperfine field of that order, which would split it.", "The remaining notes are on the crystal's structure and ground state.", "In our tests on oxides, the gap in r²SCAN with a U missed measured ones by 0.5 eV on average, and was about as often too wide as too narrow.", "r²SCAN+U can choose the wrong magnetic order, or give one to a crystal that really has none."], "caution": "Some of these results are doubtful; see the notes after them.", "values": {"sites": {"Fe": {"Vzz_1e21_V_per_m2": 17.1, "asymmetry": 0.59}, "Al1": {"Vzz_1e21_V_per_m2": -1.57, "asymmetry": 0.03, "Vzz_axis": "at 19° to its shortest bond (to O)", "isotope": "27Al", "quadrupole_coupling_size_MHz": 5.57, "highest_NQR_line_MHz": 1.67}, "Al2": {"Vzz_1e21_V_per_m2": -0.57, "asymmetry": 0.21, "Vzz_axis": "along c", "isotope": "27Al", "quadrupole_coupling_size_MHz": 2.03, "highest_NQR_line_MHz": 0.604}, "O1": {"Vzz_1e21_V_per_m2": 4.3, "asymmetry": 0.35, "isotope": "17O", "quadrupole_coupling_size_MHz": 2.66, "highest_NQR_line_MHz": 0.781}, "O2": {"Vzz_1e21_V_per_m2": -4.33, "asymmetry": 0.81, "isotope": "17O", "quadrupole_coupling_size_MHz": 2.68, "highest_NQR_line_MHz": 0.732}}}, "structure": {"cell": {"a": 5.63, "b": 5.813, "c": 8.232}, "sites": [["Fe", "4c", 0.25, 0.25, 0.25], ["Al", "4a", 0, 0, 0], ["Al", "4e", 0, 0.25, 0.6355], ["O", "8h", 0, 0.0087, 0.7691], ["O", "8i", 0.2354, 0.25, 0.9924]], "relaxed_in": "r²SCAN+U (U = 2.5 eV on Fe)", "starting_structure": "a calculated one from the Alexandria database"}, "ground_state": {"method": "r²SCAN+U", "program": "dft", "energy_above_hull_meV_per_atom": 73, "magnetic_order": "antiferromagnetic"}, "notes_on_the_results": {"notes": ["By Löwdin's projections, Al1's p orbital along the axis of Vzz holds 0.44 electrons, and the two across it 0.43 each on average; Al2's p orbital along the axis of Vzz holds 0.40 electrons, and the two across it 0.39 each on average. These counts move charge from anions to cations, so they compare only between sites with like neighbours, and to about 0.03 electron. In our tests an imbalance of under 0.2 electron followed the gradient poorly.", "Where the asymmetry is near 1, Vzz's sign and axis say little.", "The remaining notes are on the crystal's structure and ground state.", "The crystal lies 73 meV per atom above another structure of this formula, one from the Materials Project in space group I4_1/amd.", "The lowest calculated mixture of competing phases rests on the fitted energy of Fe, with which that metal's compounds are usually off by 0.1 eV for each of its atoms, and seldom by over 0.3. Alloys and other metal-rich compounds of Fe are left out in r²SCAN+U, and one of them might lower the mixture.", "The electrons with a U may settle in several states, and this is the lowest that a search found in this cell."]}, "run_times": {"this_property": ["r²SCAN+U single point with electric field gradients (28 atoms, 150 k-points, spin-polarised): 43 s on 16 vCPUs (Intel Xeon).", "r²SCAN+U single point (28 atoms, 150 k-points, spin-polarised): 45 s on 16 vCPUs (Intel Xeon).", "Together these used 23 vCPU-minutes."]}}